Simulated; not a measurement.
{"formula": "SmCo12B6", "space_group": "R-3m", "property": "electric field gradients and quadrupole couplings", "method": {"name": "r²SCAN", "program": "our DFT code", "known_error": "In our tests on 74 crystals, none a known magnet or with a U, 83 quadrupole couplings lay typically 10% from the measured ones, but small ones can be far off, and in four salts with nearly degenerate d orbitals Fe's Mössbauer splittings were mostly 1.6 to 3 times too large."}, "notes": ["The gradients are for atoms at rest. Vzz is the tensor's principal value of largest size. A coupling is the size of eQVzz/h, for the isotope's tabulated quadrupole moment Q (Stone, IAEA, INDC(NDS)-0833, 2021). A site's number counts its element's sites in the structure's order.", "The gradients are those of the magnetic state, whose order, uneven filling of the orbitals or slight distortion can give a site a gradient or an asymmetry that the structure's symmetry forbids. Where it makes a site's atoms differ, the largest is given. An NQR line leaves out the hyperfine field of that order, which would split it.", "In our tests on five metals of lanthanides with 4f in the core, each relaxed in both codes, our DFT code's and VASP's gradients at atoms other than the lanthanide and Pt differed by up to a quarter, and small ones and their asymmetries by more.", "Any hyperfine field from the 4f moments of Sm is left out.", "The remaining notes are on the crystal's structure and ground state.", "Sm is calculated as trivalent, with its 4f electrons held in the core, so their moment and levels are left out. Its PAW file is pslibrary's, regenerated with an added f projector that was set by agreement with VASP.", "r²SCAN puts the magnetic metals Cr, Fe and Co too low in energy beside many of their compounds, so one that has been made can seem unstable, most of all where that element is among its competing phases.", "r²SCAN can give a metal moments that are too large, or that the real one lacks, and can choose the wrong order."], "caution": "Some of these results are doubtful; see the notes after them.", "values": {"sites": {"Sm": {"Vzz_1e21_V_per_m2": null}, "Co1": {"Vzz_1e21_V_per_m2": 2.32, "asymmetry": 0.82, "isotope": "59Co", "quadrupole_coupling_size_MHz": 23.6, "highest_NQR_line_MHz": 4.69}, "Co2": {"Vzz_1e21_V_per_m2": -3.27, "asymmetry": 0.4, "isotope": "59Co", "quadrupole_coupling_size_MHz": 33.2, "highest_NQR_line_MHz": 6.99}, "B": {"Vzz_1e21_V_per_m2": 0.7, "asymmetry": 0.65, "Vzz_axis": "at 67° to its shortest bond (to Co)", "isotope": "11B", "quadrupole_coupling_size_MHz": 0.688, "highest_NQR_line_MHz": 0.367}}}, "structure": {"cell": {"a": 9.365, "c": 7.376}, "sites": [["Sm", "3a", 0, 0, 0], ["Co", "18g", 0.3669, 0, 0.5], ["Co", "18h", 0.0911, 0.9089, 0.3684], ["B", "18h", 0.1485, 0.8515, 0.6215]], "relaxed_in": "r²SCAN", "starting_structure": "a calculated one from the Materials Project"}, "ground_state": {"method": "r²SCAN", "program": "our DFT code", "energy_above_hull_meV_per_atom": 8, "magnetic_order_without_4f_moments": "ferromagnetic"}, "notes_on_the_results": {"notes": ["In 10²¹ V/m², Vzz comes out as −1.23 (asymmetry 0.00) at Sm. That isn't given as a value, since the 4f electrons are frozen as a round shell, which leaves out their own gradient.", "By Löwdin's projections, B's p orbital along the axis of Vzz holds 0.91 electrons, and the two across it 0.96 each on average. These counts move charge from anions to cations, so they compare only between sites with like neighbours, and to about 0.03 electron. In our tests an imbalance of under 0.2 electron followed the gradient poorly.", "At Co1 and Co2, a coarser mesh of k-points may change the gradient by up to a quarter, or by 0.04 × 10²¹ V/m² where it is small.", "Where the asymmetry is near 1, Vzz's sign and axis say little."]}, "run_times": {"this_property": ["Our DFT code, r²SCAN single point with electric field gradients, 2 runs (19 atoms, spin-polarised): 47 s (540 k-points) and 93 s (11×11×11 k-mesh) on 16 vCPUs (AMD EPYC).", "Our DFT code, r²SCAN single point (19 atoms, 1,024 k-points, spin-polarised): 91 s on 16 vCPUs (AMD EPYC).", "Together these used 62 vCPU-minutes."]}}